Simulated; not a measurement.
{"formula": "TiVMn2", "space_group": "P4/mmm", "property": "magnetic ordering temperature, exchange couplings and magnons", "method": {"name": "r²SCAN linear response, with a classical Monte Carlo", "program": "The DFT code and UppASD 6.0.2"}, "notes": ["The spins are turned slightly, with all the electrons free to relax, and the energy is mapped on E = −Σ J e·e over pairs of unit vectors, so a positive J favours parallel spins.", "In a ferrimagnet the Curie–Weiss temperature describes only the susceptibility far above the transition, and says little about the transition itself.", "The Curie–Weiss temperature is much rougher than an ordering temperature, and can have the wrong sign where couplings compete.", "A coupling's neighbours are the number of such pairs that an atom of its first site has, on average.", "The remaining notes are on the crystal's structure and ground state.", "r²SCAN can give a metal moments that are too large, or that the real one lacks, and can choose the wrong order."], "caution": "Some of these results are doubtful; see the notes after them.", "values": {"curie_temperature_K": 1950, "mean_field_temperature_K": 2760, "curie_weiss_temperature_K": -3230, "model_keeps_the_order": true, "magnon_bandwidth_meV": 1230, "spin_wave_stiffness_meV_Å2": 5170, "exchange_stiffness_pJ_per_m": 38, "mean_spins_with_what_they_induce_μB": {"V": 1.67, "Mn": 1.32}, "chief_couplings": [{"pair": "V–Mn", "distance_Å": 2.58, "neighbours": 8, "spins": "opposed", "J_meV": -131.8}, {"pair": "V–Mn", "distance_Å": 4.95, "neighbours": 8, "spins": "opposed", "J_meV": -6.3}, {"pair": "V–Mn", "distance_Å": 4.95, "neighbours": 16, "spins": "opposed", "J_meV": 2.0}, {"pair": "Mn–Mn", "distance_Å": 2.98, "neighbours": 4, "spins": "parallel", "J_meV": 5.0}, {"pair": "Mn–Mn", "distance_Å": 2.98, "neighbours": 2, "spins": "parallel", "J_meV": -0.1}, {"pair": "Mn–Mn", "distance_Å": 4.22, "neighbours": 2, "spins": "parallel", "J_meV": -25.0}, {"pair": "Mn–Mn", "distance_Å": 4.22, "neighbours": 2, "spins": "parallel", "J_meV": 14.1}, {"pair": "Mn–Mn", "distance_Å": 4.22, "neighbours": 8, "spins": "parallel", "J_meV": -3.9}, {"pair": "Mn–Mn", "distance_Å": 5.17, "neighbours": 4, "spins": "parallel", "J_meV": -9.6}, {"pair": "Mn–Mn", "distance_Å": 5.17, "neighbours": 4, "spins": "parallel", "J_meV": 7.5}, {"pair": "V–V", "distance_Å": 2.98, "neighbours": 2, "spins": "parallel", "J_meV": -54.1}]}, "structure": {"cell": {"a": 4.218, "c": 2.984}, "sites": [["Ti", "1a", 0, 0, 0], ["V", "1c", 0.5, 0.5, 0], ["Mn", "2e", 0, 0.5, 0.5]], "relaxed_in": "r²SCAN", "starting_structure": "a calculated one from the Open Quantum Materials Database"}, "ground_state": {"method": "r²SCAN", "program": "dft", "energy_above_hull_meV_per_atom": 23, "magnetic_order": "ferrimagnetic"}, "notes_on_the_results": {"notes": ["In this calculation it is a metal. The moment on Ti (0.98 μB) counts as induced, and not as a spin. Induced moments are by Hirshfeld's partitioning.", "All of one atom's couplings add up to: V +975, Mn +540 meV. In such a sum each counts as positive where it favours this order. The model fades them out between 12 and 24 Å, and each sum is of the faded ones, though the chief couplings are given whole. In the model, parallel spins lie 734 meV per spin above this order, with the structure held.", "In the model this order is stable against every small turn, so no spiral, canting or other order lies lower.", "The magnons are from linear spin-wave theory without anisotropy. The higher magnons would be broadened by the electrons' spin flips.", "The response is on a k-mesh of 1,728 points, with a smearing of 0.1 eV.", "A metal's distant couplings converge slowly. In our test on 142 metals of up to 16 atoms, by the force theorem, a k-mesh 1.5 times as fine, with the couplings faded out by 36 Å, changed the mean-field temperature by a median 1%. It changed those stiffnesses and magnon speeds that we would give as values by a median 3%, and one in ten by over 14%, and it reversed the order's stability against small turns in 9 of the metals.", "The remaining notes are on the crystal's structure and ground state.", "Another structure of this formula, one from OQMD in space group P4/mmm too but with its atoms arranged differently, lies 17 meV per atom below the crystal."]}, "run_times": {"this_property": ["r²SCAN single point (4 atoms, 300 k-points, spin-polarised, light settings): 7 s on 4 vCPUs (Intel Xeon).", "r²SCAN single point with exchange couplings (4 atoms, 1,728 k-points, spin-polarised): 9.3 min on 4 vCPUs (Intel Xeon).", "UppASD, classical Heisenberg Monte Carlo temperature scan with the model's ground state and spin waves (3 spins and 4,814 couplings per cell, supercells of some thousands of spins): 12 min on 4 vCPUs (AMD EPYC).", "Together these used 87 vCPU-minutes."]}}